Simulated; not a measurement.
{"material": "amorphous La₅₉Al₃₁Hf₁₀ oxide", "nominal_atomic_percent": {"Al": 12.16, "Hf": 3.92, "La": 23.14, "O": 60.78}, "how_its_cells_were_made": "The learned potential PET-MAD-S 1.6 cooled 6 melts of about 101 atoms (starting temperature 3700 to 4100 K) at 82 to 91 K/ps, with its pressure corrected to DFT's, to 45% of their starting temperature, and then to 300 K in a few ps. VASP, in r²SCAN+rVV10 without spin, then relaxed each glass's atoms and volume at 0 K. Springs kept the hot anions from pairing. So fast a quench leaves more disorder than a real glass has, and the composition may really crystallise or unmix.", "cell": "Number 6 of 6. One cell's values scatter about the glass's.", "atoms_in_the_cell": {"Al": 13, "Hf": 4, "La": 23, "O": 62}, "structure": {"method": "A learned potential's quench, last relaxed in r²SCAN+rVV10 by our DFT code.", "cubic_cell_side_angstrom": 11.515, "positions_angstrom": {"Al": [[5.28, 5.12, 2.52], [3.78, 5.85, 5.26], [6.22, 11.07, 5.55], [10.38, 6.58, 2.64], [7.94, 3.07, 7.06], [8.19, 8.94, 3.0], [5.39, 8.9, 9.34], [2.18, 2.13, 2.46], [5.03, 5.05, 10.56], [2.72, 3.74, 11.21], [10.72, 1.29, 6.78], [2.76, 11.31, 0.33], [7.84, 0.62, 3.14]], "Hf": [[7.13, 8.45, 6.37], [0.46, 6.4, 6.02], [8.09, 3.31, 9.81], [1.38, 8.78, 3.26]], "La": [[11.09, 0.28, 2.66], [3.1, 7.7, 11.14], [11.3, 1.47, 10.13], [4.98, 2.5, 5.26], [7.79, 5.61, 4.58], [9.48, 6.55, 8.09], [10.07, 9.69, 5.66], [9.49, 3.23, 1.38], [2.19, 0.26, 5.34], [1.76, 5.3, 2.42], [10.58, 8.7, 0.11], [5.82, 5.45, 7.71], [0.75, 9.71, 8.73], [3.71, 8.82, 6.58], [0.12, 5.47, 10.44], [7.35, 6.7, 0.36], [8.41, 10.98, 8.69], [10.73, 3.45, 4.72], [5.86, 10.47, 0.41], [4.8, 8.2, 3.25], [1.97, 3.73, 7.64], [3.93, 0.39, 8.7], [5.46, 2.41, 1.04]], "O": [[9.97, 3.82, 10.62], [1.43, 3.31, 10.13], [3.17, 1.88, 3.88], [11.51, 1.23, 5.18], [3.12, 1.88, 7.07], [9.3, 6.97, 10.55], [0.86, 7.91, 10.34], [6.7, 5.17, 9.99], [11.47, 8.23, 6.84], [6.79, 2.54, 8.31], [8.23, 8.18, 4.61], [1.16, 4.58, 5.35], [5.1, 5.39, 0.78], [8.97, 1.51, 9.59], [10.31, 10.31, 10.05], [10.56, 11.18, 7.4], [4.86, 0.08, 6.47], [2.63, 7.54, 2.19], [10.11, 5.69, 5.74], [5.2, 6.9, 5.47], [3.66, 9.17, 9.16], [0.42, 10.18, 4.39], [5.81, 8.15, 10.89], [4.27, 0.67, 11.38], [6.93, 0.64, 1.62], [8.74, 8.7, 7.61], [2.22, 5.41, 0.08], [9.24, 2.15, 6.37], [6.5, 6.36, 2.75], [0.43, 9.6, 1.76], [11.3, 6.11, 1.23], [5.8, 3.57, 3.07], [4.3, 3.46, 10.48], [4.17, 6.1, 9.47], [5.76, 8.14, 7.83], [4.03, 4.53, 6.37], [3.62, 9.79, 0.81], [9.59, 5.06, 3.08], [7.46, 3.3, 0.23], [0.14, 7.17, 3.79], [6.72, 9.0, 2.07], [7.66, 10.55, 6.39], [6.92, 3.87, 5.87], [1.83, 11.36, 10.3], [7.6, 6.52, 6.72], [0.18, 2.26, 7.82], [8.83, 10.58, 3.25], [2.47, 6.98, 5.66], [6.13, 10.51, 9.49], [1.91, 0.58, 1.69], [10.57, 1.34, 0.75], [0.61, 2.95, 2.77], [2.99, 3.24, 1.37], [6.59, 0.77, 4.37], [3.02, 9.52, 4.26], [9.16, 1.81, 3.22], [3.89, 5.53, 3.53], [5.72, 9.43, 5.11], [2.32, 10.59, 7.28], [8.62, 4.35, 8.11], [0.43, 5.71, 7.95], [9.23, 7.81, 2.08]]}}, "density": {"method": "The volume that VASP's r²SCAN+rVV10 gave after the learned potential's quench.", "known_error": "It was 4% from the measured density (root mean square) in 45 oxide glasses and dense films.", "g_per_cm3": 5.71}, "thermal_conductivity": {"method": "Calculated by the harmonic theory of Allen and Feldman, in r²SCAN+rVV10 without spin, by our plane-wave PAW DFT code. That relaxed the cell's atoms again at its volume, to 0.003 eV/Å, and found its force constants by perturbation theory, at 500 eV and Γ. They were interpolated to 4×4×4 wavevectors, with the long-ranged forces of the Born charges. A mode's diffusivity sums its couplings to the others by the heat flux, and we gave that sum's delta function a Gaussian's standard deviation of 0.97 meV, which is four spacings of the lower half of the modes. The modes have Bose–Einstein statistics, and the structure is frozen at every temperature. Anharmonicity, the long free paths of sound waves, any electrons' heat and a film's interfaces are left out.", "known_error": "It usually reads low, and it failed its check on films. For about 55 bulk oxide glasses at room temperature, it gave a median 0.8 of the measured value, and 0.65 to 1.1 for eight in ten. About a quarter of those were measured as diffusivities, which we multiplied by our own heat capacities. For 19 oxide and nitride films the median was 0.8 too, but that range was 0.5 to 1.6, and it predicted the changes between one laboratory's films no better than assuming none. In–Zn and In–Ga–Zn oxides read 0.45 to 0.75, and no oxide of Hf or Zr could be checked. Other temperatures are nearly unchecked, and the cold values can be much lower still, as Si₃N₄'s was at 100 K.", "at_300_k_w_per_m_k": 0.722, "along_x_y_and_z_at_300_k_w_per_m_k": [0.725, 0.732, 0.708], "by_temperature_w_per_m_k": {"100 K": 0.391, "150 K": 0.524, "200 K": 0.616, "250 K": 0.678, "300 K": 0.722, "400 K": 0.775, "500 K": 0.804, "600 K": 0.821}}, "dielectric_response": {"method": "Perturbation theory in r²SCAN+rVV10 by our DFT code, on a shifted 2×2×2 mesh, with the ions' part from the harmonic modes at Γ. One soft mode can dominate that part in a cell.", "known_error": "These weren't themselves checked against measurements. In 356 oxide cells both constants were a median 2% above those of a method in VASP, whose static constant erred by about 25% against measured oxides. That one was 1.6 to 1.8 times too high for five of nine films with much La or Zr, and only 0.4 to 0.6 of the four highest measured constants, those of Nb₂O₅, SrTa₂O₆, LaLuO₃ and a bismuth borate.", "electronic_dielectric_constant": 3.78, "static_dielectric_constant": 20.2, "mean_born_charges_e": {"Al": 2.63, "Hf": 4.59, "La": 4.04, "O": -2.35}}, "run_times": ["r²SCAN+rVV10 relaxation, perturbation theory with a field and Allen–Feldman sums in our DFT code (102 atoms): 512 s on 16 vCPUs (AMD EPYC)."]}